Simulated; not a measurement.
{"series": "N in place of O, in a stack of monoclinic HfO₂(001) between TaN(001) electrodes, by its depth", "what_changes": "its depth", "about": "These values are gathered from the members' own records, and the series may have further members that aren't given here. A pair of members is compared in the methods that have both. The methods disagree on it if two put it in opposite orders, each by more than any stated margin, and it's otherwise too close to tell if one is within that margin. Signs are counted likewise. A percentage is null where the mean size is within the margin. Agreement between methods doesn't show that they're right.", "quantities": [{"quantity": "the formation energy at the electrode's Fermi level, with atoms from their elements, in eV", "methods_and_checks": ["Plane-wave PAW DFT, with waves that fade out about a cutoff of 510 eV and end at 561, a shifted 2×2×1 k-mesh and 0.2 eV of Gaussian smearing, extrapolated to none. The meta-GGA r²SCAN relaxed all the atoms, and so did the screened hybrid HSE06 for a defect that was put over 3.5 Å into the oxide. The other values, with the meta-GGA LAK's and the GGA PBEsol's, are single points on r²SCAN's structures. Each functional's last run had a search for lower electronic states, and a free spin unless a note says otherwise. A hybrid gives the oxide the widest gap of these, and is the least suited to the metal. Against 10 measured barriers for electrons, in stacks with stoichiometric interfaces, HSE06 was 1.34 eV off on average (42% of their size), mostly too low. That failed our check, as it did no better between like cases than predicting no change. Against 8 measured barriers for electrons, in stacks with oxidised interfaces, HSE06 was 0.80 eV off on average (25% of their size), mostly too low. That failed our check, as it did no better between like cases than predicting no change. A defect's shift of the barrier had the measured sign in 9 of 9 cases in HSE06, as a median over sites, though 7 of those medians were under 0.1 eV. No formation energy or size of a shift was checked. The cell is neutral, so any charge on the defect comes from the electrodes, whose Fermi level sets it. Every value is for this cell's 7.5 × 10¹³ defects per cm², with no correction to a lone defect. Inside the oxide that density favours smaller charges, lowers a positive defect's levels and raises a negative one's. No value has vibrations or temperature. The electrode has drawn O outwards, so that the oxide's outer layers are rebuilt and have O vacancies of their own. "], "members": [{"member": "2.1 Å from the electrode's outer plane at interface 1, where O132 had two Hf and one Ta", "note": "In r²SCAN the bonding also changed over 5 Å from the defect (Hf149–O169), which is particular to this model, and the bands' shifts include that dipole. The clean oxide has filled states of its own in its gap, 0.5 eV under the Fermi level in r²SCAN.", "HSE06": 2.4, "LAK": 2.58, "r²SCAN": 2.41, "PBEsol": 2.34}, {"member": "8.9 Å from the electrode's outer plane at interface 1, in the monoclinic HfO₂, where O212 had three Hf", "note": "Its charge state is −1 in HSE06, LAK and r²SCAN. The clean oxide has filled states of its own in its gap, 0.5 eV under the Fermi level in r²SCAN.", "HSE06": 2.91, "LAK": 2.91, "r²SCAN": 2.91}], "agreement": {"margin": 0.05, "all methods": {"on_each_member's_sign": {"agree": 2, "disagree": 0}, "on_each_pair's_order": {"agree": 1, "disagree": 0}}, "LAK against HSE06": {"on_each_member's_sign": {"agree": 2, "disagree": 0}, "on_each_pair's_order": {"agree": 1, "disagree": 0}, "mean_difference": 0.09, "mean_absolute_difference_as_percent_of_the_mean_size": 3.4, "mean_absolute_difference_in_changes_between_members_as_percent_of_their_mean_size": 35.3}, "r²SCAN against HSE06": {"on_each_member's_sign": {"agree": 2, "disagree": 0}, "on_each_pair's_order": {"agree": 1, "disagree": 0}, "mean_difference": 0.005, "mean_absolute_difference_as_percent_of_the_mean_size": 0.2, "mean_absolute_difference_in_changes_between_members_as_percent_of_their_mean_size": 2.0}}}]}